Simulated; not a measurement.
{"formula": "Mg6CdZnO8", "space_group": "P4/mmm", "property": "point defect", "of": {"defect": "F on O's site", "site": ["O", "2e", 0, 0.5, 0.5]}, "method": {"name": "r²SCAN supercell at one k-point, searched from several starting structures in PBEsol, corrected for its size, and set against HSE06's band edges", "program": "VASP 6.6.1, with our DFT code for the band edges and the permittivity, and pydefect 0.10.1 for the correction"}, "notes": ["The remaining notes are on the crystal's structure and ground state.", "The gap of an oxide of Zn, Cd, In or tetravalent Sn in r²SCAN is often half the real one."], "caution": "Some of these results are doubtful; see the notes after them.", "values": {"host_band_gap_eV": 2.96, "stable_charges": [1, 0], "further_charges_may_be_stable": true, "transition_levels": [{"charges": "+1/0", "above_valence_band_eV": 2.94, "below_conduction_band_eV": 0.02, "kind": "shallow donor"}], "formation_energy_with_fermi_level_at_valence_band_top_eV": {"+1": -0.54, "0": 2.41}, "formation_energy_with_fermi_level_in_mid_gap_eV": 0.94, "growth_for_these_energies": {"favours_the_defect": "most", "chemical_potentials_from_elements_at_0_K_eV": {"F": -4.04, "O": -2.51}, "in_equilibrium_with": ["the phases into which the crystal would decompose, in its place", "elemental Cd", "solid CdO from the Materials Project", "solid MgO from the Materials Project", "solid MgF₂ from the Materials Project"]}}, "structure": {"cell": {"a": 4.32, "c": 8.57}, "sites": [["Mg", "1a", 0, 0, 0], ["Mg", "1b", 0, 0, 0.5], ["Mg", "4i", 0, 0.5, 0.2565], ["Cd", "1c", 0.5, 0.5, 0], ["Zn", "1d", 0.5, 0.5, 0.5], ["O", "2e", 0, 0.5, 0.5], ["O", "2f", 0, 0.5, 0], ["O", "2g", 0, 0, 0.25], ["O", "2h", 0.5, 0.5, 0.2651]], "relaxed_in": "r²SCAN", "starting_structure": "a calculated one from the Materials Project"}, "ground_state": {"method": "r²SCAN", "program": "our DFT code", "energy_above_hull_meV_per_atom": 79, "magnetic_order": "none"}, "notes_on_the_results": {"notes": ["Charges from +1 to −1 were calculated, in a supercell of 80 atoms whose images lie 9.6 Å apart. There, at one mean-value k-point, away from Γ, VASP relaxed 13 defect structures with PBEsol, and then, with r²SCAN, the best at each charge that the defect held. A relaxation stops, often at its first step in the second functional, once it is predicted to gain under 4 meV more in the first or 8 meV in the second, and that gain is counted. One that runs out of steps may have up to 50 meV left. The size correction (after Kumagai and Oba) uses a static permittivity of 12.9 to 15.3 by axis. Of three sites it is on the one that is lowest at a charge of +1, by 0.16 and 0.25 eV in PBEsol. Its other charges were started only there, and on another site its levels may differ. Of the four sites that O has, only three were calculated.", "Aligned by the mean electrostatic potential, HSE06's valence-band top lies 0.78 eV below r²SCAN's, and its conduction-band bottom 0.14 eV above r²SCAN's, whose gap is 2.04 eV with the supercell's settings. Unless it is said below, a deep level stays put while those edges move, so its depth changes by that edge's shift.", "The level (+1/0) is shallow: no deeper state of its electron was found by a search that began in PBEsol, and a hydrogen-like model with a calculated band mass of 0.3 free-electron masses binds it by roughly 0.019 eV.", "At a charge of +1, it has 4 Mg at 2.16 to 2.28 Å and 2 Zn at 2.32 Å, where O had 4 Mg at 2.09 to 2.16 Å and 2 Zn at 2.16 Å.", "These energies put the crystal 79 meV per atom above its competing phases of other formulas, so it is taken as level with them, which narrows the chemical potentials' range or fixes them.", "At a charge of −1 the extra electrons spread widely from each of the search's usual starting structures that settled in PBEsol, whose conduction band lies too low. So four distorted starting structures were relaxed again at a k-point where that band lies 1.18 eV higher. The lowest structure that kept those electrons localised was relaxed in r²SCAN at the usual k-point, but gave no such state there. A DX centre isn't ruled out.", "F₂ and O₂ are taken as no richer than at 1000 K and 1 bar, and all else is at 0 K. With the Fermi level less than 0.54 eV above the valence-band top its energy is below zero, so it would form until it had pushed the Fermi level back. No growth is in equilibrium with so unstable a crystal. Its own atoms' chemical potentials are on average 0.08 eV higher than those that are used, and one element's may be many times that, which would shift the formation energies, but not the levels.", "Only the nearest neighbours are listed, so longer bonds may be left out. HSE06 often makes so wide a gap too narrow, by a few tenths of an eV or, in the widest, by over 2 eV, so levels may lie further from one edge or both than is given, and one just inside the true gap may be missed. The edges' error also passes into the formation energies of charged states, and of those with a shallow or localised carrier.", "Another form of this crystal is 1 meV per atom lower, so this one may be unstable to a distortion that this supercell can't hold."], "on_the_method": {"known_error": "Twenty donors' levels were 0.15 eV from measured ones on average, but the seven deeper than 0.1 eV were 0.4 off and the worst 1.4; formation energies were 0.5 eV off for Schottky and Frenkel pairs, nearly all in halides, and a like calculation of neutral oxygen vacancies was 0.8 eV off."}}, "run_times": {"this_property": ["Our DFT code, r²SCAN single point (16 atoms, 64 k-points): 8 s on 4 vCPUs (Intel Xeon).", "Our DFT code, HSE06 single point (16 atoms, 64 k-points): 21 s on 16 vCPUs (Intel Xeon).", "Our DFT code, r²SCAN single point with band energies (16 atoms, 128 k-points, bands at 4 k-points): 10 s on 4 vCPUs (Intel Xeon).", "Our DFT code, r²SCAN DFPT Γ-point phonons, permittivity and Born charges with their ground state (16 atoms, 64 k-points, further k-points of its own for the field's response): 37 s on 16 vCPUs (AMD EPYC).", "pydefect, finite-size charge corrections, 13 runs: 2 to 4 s each on 4 vCPUs (AMD EPYC), summing to 37 s.", "Its runs, timed or not, include those on the perfect crystal, and any on an element, but not those behind its hull of competing phases."]}}